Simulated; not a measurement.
{"formula": "SrHfO3", "space_group": "Pnma", "property": "lattice thermal conductivity", "of": {"temperature_K": 300}, "method": {"name": "the phonons' Boltzmann equation with three-phonon, four-phonon and isotope scattering, and wave-like tunnelling between branches, on forces from r²SCAN", "program": "The DFT code, phono3py 4.13 and FourPhonon 1.3, with our own scripts for the force constants", "known_error": "In our test of r²SCAN near 300 K on 44 crystals that are bonded in three dimensions, it lay typically 13% above single crystals' measured values and 50% above polycrystals', and one in ten was off by a factor of 2."}, "notes": ["The crystal is taken as perfectly ordered, and any mixing of its elements on one kind of site, as in a solid solution, would usually lower the conductivity, and greatly if their masses differ widely.", "The conductivity is a mean over directions, for the perfect lattice as it is at 0 K, whether or not that survives to this temperature.", "The force constants were fitted to the forces in 70 randomly displaced supercells, with Born charges found by perturbation theory with r²SCAN.", "The strongest bonds set the cubic forces' share, which says little of a loosely held atom.", "The carriers' medians are weighted by the heat that each mode carries, and that of the free path needn't be the product of the other two. These medians follow whichever modes still carry the heat, so more scattering can raise them.", "Branches are counted from the lowest at each wavevector.", "The phonons' mesh has 405 wavevectors, and a listed mode's share of the heat is that of all its equivalent wavevectors together. The modes nearest Γ also stand for the longer waves that the mesh misses, so their shares, and those of the lowest frequencies, depend on the mesh.", "Tunnelling between branches is in the conductivity, and is left out of the shares of the heat and of the medians. Tunnelling isn't calculated again for any figure in grains, with one isotope or without four-phonon scattering.", "The grains' walls are taken to scatter every phonon.", "Wavevectors q are in the reciprocal axes of the conventional cell.", "The values leave out spin–orbit coupling.", "The remaining notes are on the crystal's structure and ground state.", "The gap in r²SCAN is typically 20 to 30% too narrow, by our tests.", "With spin–orbit coupling a gap in r²SCAN is usually too narrow, so it needn't be nearer the real one than the gap without."], "structure": {"cell": {"a": 5.798, "b": 8.164, "c": 5.769}, "sites": [["Sr", "4c", 0.0264, 0.25, 0.4943], ["Hf", "4a", 0, 0, 0], ["O", "4c", 0.4848, 0.25, 0.5696], ["O", "8d", 0.2178, 0.5365, 0.7176]], "relaxed_in": "r²SCAN", "starting_structure": "a calculated one from the Materials Project"}, "values": {"conductivity_W_per_m_K": 4.5, "conductivity_by_axis_W_per_m_K": {"a": 4.6, "b": 4.5, "c": 4.4}, "isotopically_pure_conductivity_W_per_m_K": 4.5, "conductivity_in_100_nm_grains_W_per_m_K": 3.5, "lattice_thermal_diffusivity_mm2_per_s": 1.8, "isochoric_heat_capacity_MJ_per_m3_K": 2.49, "heat_carriers": {"median_free_path_nm": 15, "median_speed_km_per_s": 2.7, "median_lifetime_ps": 6.0, "percent_of_heat_capacity_that_carries_half_the_heat": 1.2}, "frequency_below_which_heat_is_carried_cm-1": {"50%": 70, "90%": 310}, "percent_of_heat_by_frequency_cm-1": {"0 to 50": 31, "50 to 100": 31, "100 to 150": 15, "150 to 200": 6, "200 to 250": 4, "250 to 300": 3, "300 to 350": 4, "350 to 400": 3, "over 400": 4}, "percent_of_heat_by_branch": {"1": 19, "2": 19, "3": 19, "4": 2, "5": 1, "6": 1, "7 to 60": 39}, "modes_that_carry_the_most_heat": [{"branch": 3, "at": "q = (1/9, 1/5, 0)", "equivalent_wavevectors": 4, "frequency_cm-1": 63, "speed_km_per_s": 5.8, "lifetime_ps": 14, "percent_of_heat": 3.1}, {"branch": 3, "at": "q = (0, 0, 1/9)", "equivalent_wavevectors": 2, "frequency_cm-1": 39, "speed_km_per_s": 5.8, "lifetime_ps": 28, "percent_of_heat": 3.0}, {"branch": 3, "at": "q = (1/9, 0, 0)", "equivalent_wavevectors": 2, "frequency_cm-1": 39, "speed_km_per_s": 5.8, "lifetime_ps": 28, "percent_of_heat": 3.0}, {"branch": 3, "at": "q = (0, 1/5, 1/9)", "equivalent_wavevectors": 4, "frequency_cm-1": 63, "speed_km_per_s": 5.7, "lifetime_ps": 12, "percent_of_heat": 2.4}, {"branch": 1, "at": "q = (1/9, 1/5, 1/9)", "equivalent_wavevectors": 8, "frequency_cm-1": 39, "speed_km_per_s": 3.0, "lifetime_ps": 24, "percent_of_heat": 2.4}, {"branch": 3, "at": "q = (1/9, 1/5, 1/9)", "equivalent_wavevectors": 8, "frequency_cm-1": 73, "speed_km_per_s": 5.3, "lifetime_ps": 6.9, "percent_of_heat": 2.1}, {"branch": 2, "at": "q = (0, 0, 1/9)", "equivalent_wavevectors": 2, "frequency_cm-1": 22, "speed_km_per_s": 3.4, "lifetime_ps": 58, "percent_of_heat": 2.1}, {"branch": 1, "at": "q = (1/9, 0, 0)", "equivalent_wavevectors": 2, "frequency_cm-1": 23, "speed_km_per_s": 3.5, "lifetime_ps": 55, "percent_of_heat": 2.0}], "heat_capacity_weighted_anharmonic_linewidth_percent_of_frequency": 2.7, "cubic_forces_at_classical_thermal_displacements_percent_of_harmonic": 14, "four_phonon_percent_of_heat_carrying_phonons_scattering": 10, "tunnelling_percent_of_conductivity": 12}, "measured": ["The measured thermal conductivity of the lattice is 5.2 W/(m K), at 300 K (quoted by van Roekeghem et al., arXiv:1606.03279, 2016).", "Defects scatter too, so a real sample's value tends to lie below a perfect crystal's.", "Measured: thermal conductivity 4.54 W/(m K) (orthorhombic perovskite, ceramic, 298 K, 91% dense, laser flash).", "Measured: thermal conductivity 5.125 W/(m K) (polycrystal, 300 K).", "Measured: thermal conductivity 5.2 W/(m K) (perovskite, polycrystal, 298 K).", "Measured: thermal conductivity 5.2 W/(m K) (orthorhombic perovskite, ceramic, 298 K, corrected to 100% density)."], "ground_state": {"method": "r²SCAN", "program": "dft", "energy_above_hull_meV_per_atom": 0, "magnetic_order": "none"}, "notes_on_the_results": {"notes": ["The conductivity would be 11% higher without four-phonon scattering, and unchanged in the relaxation-time approximation.", "Our own correction for the longest sound waves, which phono3py's mesh samples poorly, gives 12% of the conductivity.", "A separate calculation of its harmonic spectrum, by frozen waves, found no imaginary mode at its own wavevectors."]}, "run_times": {"this_property": ["Drawing of randomly displaced supercells: 2 s on 4 vCPUs (AMD EPYC).", "r²SCAN single point, 74 runs: from 9 s (60 atoms, 6 k-points) to 2.2 min (100 atoms, 9 k-points) on 16 vCPUs, summing to 35 min.", "r²SCAN DFPT permittivity and Born charges with their ground state (20 atoms, 36 k-points, 144-point k-mesh for the field's response in a reduced basis): 2.8 min on 16 vCPUs (Intel Xeon).", "phono3py and FourPhonon, phonon Boltzmann transport with three-phonon scattering and randomly sampled four-phonon processes, after a fit of force constants to given forces (20 atoms, 405 three-phonon q-points): 4.4 min on 16 vCPUs (Intel Xeon).", "Together these used 11 vCPU-hours."]}}